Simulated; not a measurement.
{"formula": "GdNbO4", "space_group": "P2/c", "property": "electronic permittivity and Born charges", "method": {"name": "HSE06 perturbation theory, with the ions held, on the structure from r²SCAN, in its magnetic order", "program": "dft", "known_error": "In our tests of HSE06 on 15 magnetic insulators, beside four in which it gave no value or didn't finish, the electronic permittivity was typically 6% from the measured one, and no crystal's mean error was much over 10%, except in two compounds of Eu, whose values were 20 and 51% too high."}, "notes": ["The indices and the reflectance, at normal incidence, hold well below the gap and above the vibrations, and the polarisability is by Clausius and Mossotti's relation. A single permittivity is a mean over directions, and the single index and the reflectance follow from the mean electronic permittivity. The principal indices are listed lowest first, and the birefringence is their spread.", "Tensors have x along a and y in the plane of a and b, and a Born tensor is that of the atom at its site's listed position, with a row for each direction of the field. An element's sites are numbered in the structure's order.", "The structure's stability wasn't tested in HSE06.", "The remaining notes are on the crystal's structure and ground state.", "In a wide-gap oxide of Ti, V, Nb, Ta, Mo or W, the gap in r²SCAN is typically 0 to 15% below the measured edge of absorption, by our tests.", "r²SCAN can choose the wrong magnetic order, or give one to a crystal that really has none."], "values": {"electronic_permittivity": 4.38, "refractive_index": 2.09, "principal_refractive_indices": [2.06, 2.064, 2.152], "birefringence": 0.092, "reflectance_below_the_gap": 0.125, "electronic_polarisability_Å3_per_formula_unit": 9.55, "electronic_permittivity_tensor": [[4.57, 0, 0.14], [0, 4.26, 0], [0.14, 0, 4.31]], "born_charges_e": [{"site": "Gd", "mean": 4.31, "tensor": [[4.8, 0, 0.18], [0, 3.97, 0], [0.15, 0, 4.15]]}, {"site": "Nb", "mean": 5.61, "tensor": [[5.77, 0, 0.31], [0, 5.58, 0], [0.45, 0, 5.48]]}, {"site": "O1", "mean": -2.49, "tensor": [[-2.66, -1.17, -0.92], [-1.21, -2.63, -0.36], [-1.0, -0.38, -2.17]]}, {"site": "O2", "mean": -2.47, "tensor": [[-2.63, 0.24, 0.68], [0.23, -2.14, -0.52], [0.69, -0.47, -2.64]]}]}, "structure": {"cell": {"a": 5.154, "b": 5.495, "c": 5.363, "beta": 95.86}, "sites": [["Gd", "2e", 0, 0.2404, 0.25], ["Nb", "2f", 0.5, 0.6999, 0.25], ["O", "4g", 0.2555, 0.0836, 0.5995], ["O", "4g", 0.2668, 0.4397, 0.9811]], "relaxed_in": "r²SCAN", "starting_structure": "a calculated one from the Alexandria database"}, "ground_state": {"method": "r²SCAN", "program": "dft", "energy_above_hull_meV_per_atom": 0, "magnetic_order": "antiferromagnetic"}, "run_times": {"this_property": ["HSE06 single point (12 atoms, 3×3×3 k-mesh, spin-polarised): 17 s on 16 vCPUs (AMD EPYC).", "HSE06 DFPT permittivity and Born charges with their ground state (12 atoms, 3×3×3 k-mesh, further k-points of its own for the field's response, spin-polarised): 4.4 min on 16 vCPUs (Intel Xeon).", "Together these used 74 vCPU-minutes."]}}